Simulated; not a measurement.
{"material": "amorphous Ta₀.₉Pr₀.₁O₂.₄ on Si", "family": "amorphous insulators on silicon, germanium and other cubic channels", "design": {"channel": "Si", "host": "Ta", "guest": "Pr", "share": 0.1, "nitrogen": 0}, "what": "one cell of amorphous Ta₀.₉Pr₀.₁O₂.₄", "formula": "Pr3Ta27O72", "method": "Quenched from the melt with the learned potential PET-MAD, which also gave the vibrations, and relaxed with its cell in r²SCAN (our DFT code). The gap with vibrations is from one snapshot, so its difference from the gap at rest is noisy. A gap is at Γ. It passes over one filled level for every 20 anions, and up to as many empty ones that are spread over fewer than ten atoms. The optical permittivity is from r²SCAN in VASP.", "check_against_measurements": {"summary": "This method failed its check, against internal photoemission from one group on 12 channels and photoemission from seven groups on silicon. Between channels, a change in the insulator's conduction edge over the channel's valence edge was 0.68 eV off (root mean square), where 0.5 was allowed and predicting no change gives 0.70. A change of insulator was 0.69 eV off for electrons, against 0.64, and 0.87 for holes, against 0.92. Without silica, both were about twice as far off as predicting no change. Against internal photoemission, the conduction edges of insulators other than silica lay 0.5 eV too low on silicon, on average, and 0.5 eV too high on germanium. Barriers for holes were 0.7 eV too high on average, and Al₂O₃'s and HfO₂'s on silicon 0.9 to 2.3 eV too high. Nine of the alloy channels weren't compared, SiGe among them. The channel's gap, which the barrier for electrons subtracts, is unchecked, as are the density, the permittivity and the bonds.", "properties": {}}, "known_limit": "Where our DFT code holds a lanthanide's 4f shell in the core, it uses pslibrary's PAW files with an added f projector. That projector was set by agreement with VASP, so a repeat in VASP isn't wholly independent.", "caveats": ["The learned potential treated Pr as La. DFT has Pr with its 4f shell in the core, so the edges leave out any 4f levels.", "By our own rule, a cell is partly crystallised if its cations' strongest Bragg peak is over half a perfect crystal's. Glassy ones have 0.15 to 0.4 of it, and some lie between.", "The hybrid's gaps of these glasses can miss those of real films by about 2 eV either way. Silica's is 9.9 eV against a measured 8.9 (Afanas'ev and Stesmans, 2000)."], "quench_ps": 13.8, "partly_crystallised": false, "density_g_cm3": 7.082, "optical_permittivity_zz": 4.124, "gap_ev": {"r2scan": 3.946, "hse06": 5.017, "dielectric_dependent_pbe0": 5.714, "dielectric_dependent_pbe0_with_vibrations": 5.351}, "cations": {"Pr": {"anions_around": 7.0, "median_bond_angstrom": 2.49}, "Ta": {"anions_around": 5.63, "median_bond_angstrom": 1.951}}, "largest_force_left_ev_angstrom": 0.046, "structure_from_learned_potential": {"lattice_angstrom": [[11.547, 0.0, 0.0], [0.0, 11.547, 0.0], [0.0, 0.0, 11.547]], "sites_fractional": [["O", 0.3508, 0.4535, 0.8474], ["Ta", 0.13, 0.4152, 0.2885], ["Ta", 0.9439, 0.9834, 0.0191], ["Ta", 0.4357, 0.4059, 0.717], ["O", 0.1677, 0.1431, 0.422], ["O", 0.4034, 0.5579, 0.64], ["O", 0.3285, 0.8454, 0.632], ["Ta", 0.4206, 0.9609, 0.5845], ["Ta", 0.996, 0.2859, 0.7031], ["O", 0.9648, 0.6657, 0.4304], ["O", 0.3012, 0.3737, 0.6109], ["O", 0.0937, 0.2698, 0.2338], ["Ta", 0.7836, 0.0572, 0.7469], ["Ta", 0.0435, 0.6631, 0.9897], ["O", 0.4052, 0.5674, 0.4153], ["O", 0.9928, 0.8206, 0.6029], ["O", 0.1222, 0.2467, 0.6187], ["O", 0.3314, 0.107, 0.6059], ["Ta", 0.8771, 0.3371, 0.4356], ["O", 0.5671, 0.3391, 0.3046], ["Ta", 0.3638, 0.0746, 0.2873], ["Pr", 0.5795, 0.5588, 0.3238], ["O", 0.5563, 0.7328, 0.7555], ["O", 0.5567, 0.8701, 0.5307], ["O", 0.5122, 0.344, 0.5631], ["O", 0.105, 0.0028, 0.9745], ["O", 0.3132, 0.6159, 0.991], ["O", 0.209, 0.3147, 0.9862], ["O", 0.6325, 0.6001, 0.5129], ["Ta", 0.2864, 0.5179, 0.5036], ["O", 0.5688, 0.0923, 0.4965], ["O", 0.7864, 0.6264, 0.7026], ["Ta", 0.306, 0.4466, 0.0217], ["O", 0.1791, 0.5781, 0.3636], ["O", 0.7233, 0.7549, 0.959], ["O", 0.1849, 0.6069, 0.6007], ["O", 0.8743, 0.0488, 0.8913], ["Ta", 0.3819, 0.7318, 0.082], ["O", 0.9803, 0.0735, 0.1518], ["O", 0.7716, 0.0217, 0.5846], ["O", 0.3928, 0.2017, 0.4028], ["O", 0.2434, 0.3742, 0.4121], ["Ta", 0.2596, 0.9638, 0.9929], ["O", 0.9298, 0.3664, 0.0495], ["O", 0.4528, 0.4097, 0.0743], ["O", 0.3714, 0.9756, 0.4192], ["Ta", 0.7989, 0.7558, 0.1166], ["O", 0.8975, 0.161, 0.6858], ["O", 0.9885, 0.9886, 0.3842], ["Pr", 0.294, 0.6906, 0.7587], ["O", 0.7008, 0.3875, 0.1128], ["O", 0.4547, 0.6629, 0.1996], ["Ta", 0.0673, 0.677, 0.2875], ["O", 0.5487, 0.2264, 0.9739], ["O", 0.662, 0.1471, 0.7865], ["O", 0.6591, 0.8121, 0.1837], ["O", 0.0052, 0.5152, 0.2202], ["O", 0.9537, 0.8178, 0.0049], ["O", 0.6587, 0.147, 0.1502], ["Ta", 0.6176, 0.8382, 0.8764], ["O", 0.2736, 0.8494, 0.8904], ["O", 0.3019, 0.8712, 0.1224], ["O", 0.0151, 0.4306, 0.797], ["O", 0.0817, 0.6864, 0.8345], ["O", 0.9031, 0.3823, 0.6001], ["Ta", 0.6377, 0.9838, 0.1591], ["Ta", 0.9613, 0.8354, 0.4513], ["Ta", 0.0553, 0.1091, 0.2964], ["O", 0.8008, 0.9395, 0.0983], ["O", 0.919, 0.757, 0.2281], ["O", 0.4915, 0.9916, 0.7444], ["Ta", 0.5655, 0.2518, 0.4493], ["O", 0.9322, 0.2015, 0.3746], ["O", 0.2151, 0.0608, 0.2225], ["Ta", 0.5021, 0.1231, 0.8549], ["O", 0.1169, 0.5125, 0.9841], ["Ta", 0.5587, 0.2805, 0.1298], ["O", 0.5879, 0.4697, 0.7448], ["O", 0.1291, 0.703, 0.1256], ["Ta", 0.6814, 0.9536, 0.4707], ["O", 0.0224, 0.4127, 0.4196], ["O", 0.1115, 0.8116, 0.3589], ["Ta", 0.835, 0.4696, 0.1509], ["O", 0.7312, 0.9032, 0.7761], ["O", 0.8135, 0.426, 0.3111], ["O", 0.3636, 0.0759, 0.9423], ["O", 0.428, 0.1968, 0.1854], ["O", 0.895, 0.6029, 0.0323], ["O", 0.7246, 0.2768, 0.4761], ["Ta", 0.2629, 0.2255, 0.5207], ["O", 0.5951, 0.9793, 0.9704], ["O", 0.2445, 0.4582, 0.1726], ["O", 0.7416, 0.6066, 0.1801], ["Ta", 0.6339, 0.61, 0.6708], ["Ta", 0.0536, 0.3589, 0.9461], ["Pr", 0.9819, 0.6143, 0.6459], ["O", 0.4801, 0.9836, 0.2061], ["O", 0.4409, 0.2436, 0.7675], ["O", 0.7946, 0.836, 0.4472], ["O", 0.6912, 0.0027, 0.3156], ["O", 0.031, 0.2239, 0.8573], ["O", 0.4893, 0.776, 0.9756]]}, "structure_after_r2scan": {"lattice_angstrom": [[11.568, 0.181, 0.066], [0.181, 11.729, 0.237], [0.066, 0.237, 11.172]], "sites_fractional": [["O", 0.3452, 0.4443, 0.8446], ["Ta", 0.1267, 0.4162, 0.2841], ["Ta", 0.9406, 0.9809, 0.0213], ["Ta", 0.4417, 0.4023, 0.7181], ["O", 0.2018, 0.1418, 0.3938], ["O", 0.4003, 0.5503, 0.6379], ["O", 0.3331, 0.8444, 0.6344], ["Ta", 0.4259, 0.9582, 0.5863], ["Ta", 0.9967, 0.2874, 0.7025], ["O", 0.9659, 0.6744, 0.4414], ["O", 0.3088, 0.3637, 0.6074], ["O", 0.0973, 0.2757, 0.222], ["Ta", 0.7819, 0.0603, 0.7405], ["Ta", 0.0394, 0.6658, 0.9881], ["O", 0.3999, 0.5547, 0.4064], ["O", 0.0057, 0.8205, 0.614], ["O", 0.1158, 0.2387, 0.6036], ["O", 0.3273, 0.0981, 0.6162], ["Ta", 0.875, 0.3361, 0.4375], ["O", 0.5734, 0.333, 0.3064], ["Ta", 0.356, 0.0916, 0.2873], ["Pr", 0.5787, 0.546, 0.3176], ["O", 0.5541, 0.7284, 0.7547], ["O", 0.567, 0.8683, 0.5436], ["O", 0.528, 0.3474, 0.5658], ["O", 0.1021, 0.9918, 0.9825], ["O", 0.3171, 0.6138, 0.9753], ["O", 0.2138, 0.319, 0.9934], ["O", 0.6303, 0.5962, 0.5088], ["Ta", 0.2821, 0.5107, 0.5004], ["O", 0.572, 0.0883, 0.5241], ["O", 0.7824, 0.6203, 0.7038], ["Ta", 0.3098, 0.4493, 0.0204], ["O", 0.1699, 0.573, 0.3648], ["O", 0.7181, 0.7694, 0.9504], ["O", 0.1829, 0.599, 0.604], ["O", 0.8715, 0.0483, 0.8891], ["Ta", 0.3743, 0.7304, 0.0741], ["O", 0.9768, 0.0739, 0.155], ["O", 0.7936, 0.0322, 0.5733], ["O", 0.4051, 0.2053, 0.4164], ["O", 0.2386, 0.3702, 0.4099], ["Ta", 0.2567, 0.9633, 0.0229], ["O", 0.9294, 0.3738, 0.0482], ["O", 0.4579, 0.4113, 0.072], ["O", 0.3841, 0.9824, 0.4198], ["Ta", 0.7881, 0.7604, 0.1068], ["O", 0.8896, 0.1774, 0.6917], ["O", 0.014, 0.9975, 0.3972], ["Pr", 0.2868, 0.6889, 0.7588], ["O", 0.7003, 0.392, 0.1093], ["O", 0.4557, 0.6489, 0.185], ["Ta", 0.0572, 0.6772, 0.2876], ["O", 0.5425, 0.224, 0.9738], ["O", 0.6513, 0.1407, 0.7758], ["O", 0.6486, 0.8178, 0.1813], ["O", 0.9989, 0.5189, 0.2158], ["O", 0.9468, 0.8186, 0.9988], ["O", 0.6575, 0.1472, 0.1516], ["Ta", 0.6013, 0.8484, 0.8587], ["O", 0.2727, 0.8396, 0.9259], ["O", 0.3048, 0.858, 0.1502], ["O", 0.0248, 0.4318, 0.7882], ["O", 0.0815, 0.6893, 0.8281], ["O", 0.8962, 0.3881, 0.6017], ["Ta", 0.6261, 0.9839, 0.1531], ["Ta", 0.9738, 0.845, 0.4588], ["Ta", 0.0602, 0.1164, 0.2893], ["O", 0.7997, 0.9397, 0.1077], ["O", 0.9127, 0.7464, 0.2205], ["O", 0.4949, 0.9726, 0.7623], ["Ta", 0.5721, 0.2443, 0.4587], ["O", 0.9413, 0.2058, 0.3714], ["O", 0.2188, 0.0607, 0.1932], ["Ta", 0.4974, 0.1195, 0.8635], ["O", 0.114, 0.515, 0.9815], ["Ta", 0.5663, 0.2837, 0.1312], ["O", 0.5877, 0.4669, 0.7542], ["O", 0.1303, 0.7002, 0.1213], ["Ta", 0.6878, 0.9557, 0.479], ["O", 0.0188, 0.4081, 0.418], ["O", 0.1086, 0.8103, 0.3471], ["Ta", 0.8323, 0.4766, 0.1451], ["O", 0.7266, 0.9091, 0.7623], ["O", 0.8061, 0.4314, 0.3138], ["O", 0.3595, 0.0665, 0.949], ["O", 0.4248, 0.2102, 0.1916], ["O", 0.889, 0.6062, 0.0218], ["O", 0.7327, 0.259, 0.4774], ["Ta", 0.267, 0.222, 0.525], ["O", 0.5952, 0.9865, 0.9732], ["O", 0.2469, 0.4662, 0.1747], ["O", 0.7331, 0.6102, 0.1733], ["Ta", 0.6319, 0.6052, 0.6713], ["Ta", 0.0604, 0.363, 0.9479], ["Pr", 0.9809, 0.6138, 0.6511], ["O", 0.4692, 0.9992, 0.1977], ["O", 0.4361, 0.2381, 0.7652], ["O", 0.809, 0.8465, 0.449], ["O", 0.6728, 0.0014, 0.321], ["O", 0.0359, 0.2286, 0.8621], ["O", 0.4891, 0.7885, 0.9763]]}, "run_times": ["r²SCAN and HSE06 on the channel's crystal in our DFT code (8 atoms): 26 s on 16 vCPUs (Intel Xeon).", "melt, quench and vibrations of the glass with PET-MAD, 6 runs (102 atoms): 1,433 to 1,548 s each on 4 vCPUs (AMD EPYC).", "r²SCAN relaxation of the glass in our DFT code, 6 runs (102 atoms): 159 to 474 s each on 16 vCPUs (AMD EPYC, Intel Xeon).", "levels of the glass in our DFT code, once with HSE06 and twice with dielectric-dependent PBE0, 6 runs (102 atoms): 271 to 498 s each on 16 vCPUs (AMD EPYC).", "melt and quench of the insulator on the channel with PET-MAD, 10 runs (206 atoms): 801 to 2,686 s each on 16 vCPUs (AMD EPYC, Intel Xeon).", "r²SCAN relaxation of the stack in our DFT code, 10 runs (206 atoms): 168 to 397 s each on 16 vCPUs (Intel Xeon)."]}